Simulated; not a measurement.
{"formula": "CaZn7O8", "space_group": "P3m1", "property": "infrared spectrum", "method": {"name": "r²SCAN, from the harmonic vibrations at Γ and the Born charges", "program": "dft", "known_error": "In our tests of r²SCAN on 200 measured infrared and Raman lines of 41 crystals, half of the frequencies were within 1.6% and nine in ten within 7%, soft ones worst, but no intensity was compared with a measurement."}, "notes": ["By symmetry, the optical modes are 11A1 + 15E, seen in both Raman and infrared spectra; and 4A2, seen in neither.", "Only a few kinds of bond are examined in naming a mode's motion, so it may also stretch others.", "The lines are at their harmonic, transverse frequencies. Stability away from Γ wasn't calculated. Intensities are areas, averaged over directions and for a mole of the formula as it's written. A relative one has the largest as 100, and is null where symmetry forbids the line. Brackets give the direction of the field that is absorbed. Only the main shares of the kinetic energy are given.", "The remaining notes are on the crystal's structure and ground state.", "The gap of an oxide of Zn, Cd, In or tetravalent Sn in r²SCAN is often half the real one."], "values": {"infrared_active_lines": 26, "strongest_line_cm-1": 374, "its_intensity_km_per_mol": 4128, "total_intensity_km_per_mol": 8239, "highest_polar_longitudinal_frequency_cm-1": 586, "lines": [{"frequency_cm-1": 84, "symmetry": "E (⊥ c)", "relative_intensity": 0, "raman_active": true, "kinetic_energy": "Zn 73%, O 16%"}, {"frequency_cm-1": 90, "symmetry": "A2", "relative_intensity": null, "raman_active": false, "kinetic_energy": "Zn 85%"}, {"frequency_cm-1": 96, "symmetry": "E (⊥ c)", "relative_intensity": 0, "raman_active": true, "kinetic_energy": "Zn 75%, O 16%"}, {"frequency_cm-1": 124, "symmetry": "E (⊥ c)", "relative_intensity": 0, "raman_active": true, "kinetic_energy": "Zn 87%"}, {"frequency_cm-1": 132, "symmetry": "A1 (∥ c)", "relative_intensity": 0, "raman_active": true, "kinetic_energy": "Zn 72%, Ca 17%"}, {"frequency_cm-1": 136, "symmetry": "A2", "relative_intensity": null, "raman_active": false, "kinetic_energy": "Zn 91%"}, {"frequency_cm-1": 139, "symmetry": "E (⊥ c)", "relative_intensity": 0, "raman_active": true, "kinetic_energy": "Zn 81%"}, {"frequency_cm-1": 171, "symmetry": "E (⊥ c)", "relative_intensity": 0, "raman_active": true, "kinetic_energy": "Zn 87%"}, {"frequency_cm-1": 185, "symmetry": "A1 (∥ c)", "relative_intensity": 0, "raman_active": true, "kinetic_energy": "Zn 54%, Ca 37%"}, {"frequency_cm-1": 225, "symmetry": "A1 (∥ c)", "relative_intensity": 0, "raman_active": true, "kinetic_energy": "Zn 91%"}, {"frequency_cm-1": 230, "symmetry": "E (⊥ c)", "relative_intensity": 0, "raman_active": true, "kinetic_energy": "Zn 94%"}, {"frequency_cm-1": 244, "symmetry": "A1 (∥ c)", "relative_intensity": 0, "raman_active": true, "kinetic_energy": "Zn 99%"}, {"frequency_cm-1": 270, "symmetry": "A1 (∥ c)", "relative_intensity": 0, "raman_active": true, "kinetic_energy": "Zn 78%, Ca 20%"}, {"frequency_cm-1": 276, "symmetry": "E (⊥ c)", "relative_intensity": 0, "raman_active": true, "kinetic_energy": "Zn 66%, Ca 27%"}, {"frequency_cm-1": 362, "symmetry": "A1 (∥ c)", "relative_intensity": 55, "raman_active": true, "kinetic_energy": "O 80%", "motion": "stretches Zn–O"}, {"frequency_cm-1": 374, "symmetry": "E (⊥ c)", "relative_intensity": 100, "raman_active": true, "kinetic_energy": "O 82%, Zn 18%", "motion": "stretches Zn–O"}, {"frequency_cm-1": 381, "symmetry": "A1 (∥ c)", "relative_intensity": 6, "raman_active": true, "kinetic_energy": "O 88%"}, {"frequency_cm-1": 402, "symmetry": "A2", "relative_intensity": null, "raman_active": false, "kinetic_energy": "O 87%", "motion": "stretches Zn–O"}, {"frequency_cm-1": 406, "symmetry": "E (⊥ c)", "relative_intensity": 5, "raman_active": true, "kinetic_energy": "O 87%", "motion": "stretches Zn–O"}, {"frequency_cm-1": 425, "symmetry": "E (⊥ c)", "relative_intensity": 0, "raman_active": true, "kinetic_energy": "O 90%", "motion": "stretches Zn–O"}, {"frequency_cm-1": 440, "symmetry": "E (⊥ c)", "relative_intensity": 10, "raman_active": true, "kinetic_energy": "O 86%", "motion": "stretches Zn–O"}, {"frequency_cm-1": 454, "symmetry": "A1 (∥ c)", "relative_intensity": 5, "raman_active": true, "kinetic_energy": "O 94%", "motion": "stretches Zn–O"}, {"frequency_cm-1": 479, "symmetry": "E (⊥ c)", "relative_intensity": 9, "raman_active": true, "kinetic_energy": "O 80%, Ca 17%"}, {"frequency_cm-1": 485, "symmetry": "A2", "relative_intensity": null, "raman_active": false, "kinetic_energy": "O 89%", "motion": "stretches Zn–O"}, {"frequency_cm-1": 490, "symmetry": "E (⊥ c)", "relative_intensity": 4, "raman_active": true, "kinetic_energy": "O 92%", "motion": "stretches Zn–O"}, {"frequency_cm-1": 513, "symmetry": "A1 (∥ c)", "relative_intensity": 0, "raman_active": true, "kinetic_energy": "O 97%", "motion": "stretches Zn–O"}, {"frequency_cm-1": 520, "symmetry": "E (⊥ c)", "relative_intensity": 0, "raman_active": true, "kinetic_energy": "O 95%", "motion": "stretches Zn–O"}, {"frequency_cm-1": 532, "symmetry": "A1 (∥ c)", "relative_intensity": 0, "raman_active": true, "kinetic_energy": "O 98%"}, {"frequency_cm-1": 553, "symmetry": "A1 (∥ c)", "relative_intensity": 0, "raman_active": true, "kinetic_energy": "O 96%", "motion": "stretches Zn–O"}, {"frequency_cm-1": 558, "symmetry": "E (⊥ c)", "relative_intensity": 2, "raman_active": true, "kinetic_energy": "O 96%", "motion": "stretches Zn–O"}]}, "structure": {"cell": {"a": 6.603, "c": 5.249}, "sites": [["Ca", "1a", 0, 0, 0], ["Zn", "1b", "1/3", "2/3", 0.4979], ["Zn", "3d", 0.5001, 0.4999, 0.9969], ["Zn", "3d", 0.8285, 0.1715, 0.5015], ["O", "1a", 0, 0, 0.4311], ["O", "1b", "1/3", "2/3", 0.88], ["O", "3d", 0.4987, 0.5013, 0.3769], ["O", "3d", 0.8196, 0.1804, 0.8735]], "relaxed_in": "r²SCAN", "starting_structure": "a calculated one, made by putting other elements into a structure from the Materials Project or the Crystallography Open Database and relaxing it with the learned potential PET-OMat"}, "ground_state": {"method": "r²SCAN", "program": "dft", "energy_above_hull_meV_per_atom": 39, "magnetic_order": "none"}, "notes_on_the_results": {"notes": ["The Born charges, as means over directions and each element's atoms, are 2.27 for Ca, 2.08 for Zn and −2.11 for O."]}, "run_times": {"this_property": ["r²SCAN DFPT Γ-point phonons, permittivity and Born charges with their ground state (16 atoms, 80 k-points, further k-points of its own for the field's response): 1.7 min on 16 vCPUs (AMD EPYC)."]}}